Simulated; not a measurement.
{"formula": "HfO2", "space_group": "Pca2_1", "property": "point defect", "of": {"defect": "interstitial Ag"}, "method": {"name": "r²SCAN supercell at one k-point, searched from several starting structures in PBEsol, corrected for its size, and set against HSE06's band edges, with the energies of the states that are stable or nearly so from a larger supercell of 192 atoms", "program": "VASP 6.6.1, with our DFT code for the band edges and the permittivity, and pydefect 0.10.1 for the correction", "known_error": "This sort of defect wasn't checked systematically, but donors' levels deeper than 0.1 eV were 0.4 eV from measured ones on average, and anion vacancies' 0.6 eV; formation energies were 0.5 eV off for Schottky and Frenkel pairs, nearly all in halides, and a like calculation of neutral oxygen vacancies was 0.8 eV off; those tests had no larger supercell."}, "notes": ["Charges from +3 to −3 were calculated, in a supercell of 96 atoms whose images lie 10.5 Å apart. There, at one mean-value k-point, away from Γ, VASP relaxed 33 defect structures with PBEsol, and then, with r²SCAN, the best at each charge that the defect held. A relaxation stops, often at its first step in the second functional, once it is predicted to gain under 4 meV more in the first or 8 meV in the second, and that gain is counted. One that runs out of steps may have up to 50 meV left. The size correction (after Kumagai and Oba) uses a static permittivity of 19 to 24 by axis.", "Where Ag has a partly filled d or f shell, its levels are less sure, since r²SCAN misplaces such a shell.", "A charge more negative than −1 would be unusual for this defect, and isn't counted. Its last electrons may be trapped on the host's atoms beside it. Whether a charge more negative than −1 is stable isn't known, since that turns on an energy that this method can't give.", "The remaining notes are on the crystal's structure and ground state.", "The gap in r²SCAN is typically 20 to 30% too narrow, by our tests."], "caution": "Some of these results are doubtful; see the notes after them.", "values": {"host_band_gap_eV": 6.08, "stable_charges": [3, 2, 1, -1], "further_charges_may_be_stable": true, "transition_levels": [{"charges": "+3/+2", "above_valence_band_eV": 0.87, "below_conduction_band_eV": 5.21}, {"charges": "+2/+1", "above_valence_band_eV": 1.38, "below_conduction_band_eV": 4.71}, {"charges": "+1/-1", "above_valence_band_eV": 4.33, "below_conduction_band_eV": 1.76}], "formation_energy_with_fermi_level_at_valence_band_top_eV": {"+3": 0.81, "+2": 1.68, "+1": 3.05, "0": 7.6, "-1": 11.71}, "formation_energy_with_fermi_level_in_mid_gap_eV": 6.09, "growth_for_these_energies": {"favours_the_defect": "most", "chemical_potentials_from_elements_at_0_K_eV": {"Ag": 0.0}, "in_equilibrium_with": ["elemental Ag"]}, "unpaired_electrons": {"+3": 0, "+2": 1, "+1": 0, "-1": 0}, "capture_of_a_carrier": {"charge_before": -1, "captures": "hole", "zero_phonon_line_eV": 4.11, "relaxation_energy_eV": 0.98, "mean_phonon_energy_meV": 58, "huang_rhys_factor": 17.1, "classical_barrier_to_nonradiative_capture_eV": 2.48, "emission_peak_if_radiative_eV": 3.12, "emission_width_at_300_K_eV": 0.62}}, "structure": {"cell": {"a": 5.247, "b": 5.031, "c": 5.06}, "sites": [["Hf", "4a", 0.0325, 0.233, 0], ["O", "4a", 0.133, 0.43, 0.3602], ["O", "4a", 0.2321, 0.9611, 0.7499]], "relaxed_in": "r²SCAN", "starting_structure": "a calculated one from the Materials Project"}, "ground_state": {"method": "r²SCAN", "program": "our DFT code", "energy_above_hull_meV_per_atom": 20, "magnetic_order": "none"}, "notes_on_the_results": {"notes": ["Aligned by the mean electrostatic potential, HSE06's valence-band top lies 0.71 eV below r²SCAN's, and its conduction-band bottom 0.47 eV above r²SCAN's, whose gap is 4.90 eV with the supercell's settings. These values leave out spin–orbit coupling, which narrows the ground state's gap by 0.05 eV. Unless it is said below, a deep level stays put while those edges move, so its depth changes by that edge's shift.", "With r²SCAN, VASP also relaxed the states that are stable or nearly so in a larger supercell, of 192 atoms whose images lie 14.3 Å apart, and corrected them likewise. That changed their energies by +0.09 eV at +3, +0.01 eV at +2, −0.03 eV at +1, −0.07 eV at 0, −0.14 eV at −1, −0.15 eV at −2 and −0.17 eV at −3. The results include those changes, while the structures, the relaxation that follows a capture and any other state's energy are the first cell's. Counting from the valence-band top, the first cell alone gave (+3/+2) at 0.95 eV; (+2/+1) at 1.41 eV; (+1/−1) at 4.39 eV; (−1/−2) at 5.26 eV; (−2/−3) at 5.39 eV. Not all of that is settled.", "The level (+1/−1) takes more than one electron at once (negative U), and there the charge 0 lies 0.22 eV higher.", "At a charge of +1, it has 6 O at 2.10 to 2.50 Å and 1 Hf at 2.54 Å. At a charge of +2, with one unpaired electron and 52% of the atoms' spin on one Ag and one O, it has 5 O at 2.01 to 2.34 Å. At a charge of +3, it has 5 O at 1.95 to 2.35 Å. At a charge of −1, it has 6 O at 2.30 to 2.76 Å and 3 Hf at 2.47 to 2.54 Å, and one O atom has moved 1.4 Å away from it. At a charge of −2, with one unpaired electron, it has 6 O at 2.35 to 2.84 Å and 4 Hf at 2.49 to 2.84 Å, and one O atom has moved 1.2 Å away from it.", "At a charge of −1 the defect can capture a hole from the valence-band top, which frees 4.11 eV. The atoms then move, by 3.3 amu^½ Å in mass-weighted distance, and give 0.98 eV to phonons, so the emission peaks at 3.12 eV. Of that relaxation, 0.31 eV is the correction for the cell's size, mostly for the ions' polarisation beyond it. The motion and its forces are only those within the cell. By the forces that set off that motion, the phonons' mean energy is 58 meV, and so the Huang–Rhys factor is 17. That makes the band 0.56 eV wide at half its height in the cold, and 0.62 eV at 300 K. The two states' parabolas cross 2.5 eV up, which is the classical barrier to capture without light. Any error in HSE06's gap passes into these energies. This capture is at the level (0/−1), 4.11 eV above the valence-band top and 1.98 eV below the conduction-band bottom. That isn't among the levels above, since the state at a charge of 0 misses being stable by 0.22 eV where it comes nearest. In that state, with one unpaired electron and 57% of the atoms' spin on one Ag and two Hf, it has 5 O at 2.21 to 2.61 Å and 3 Hf at 2.48 to 2.58 Å, and one O atom has moved 1.1 Å away from it. Stiff modes rule the phonons' mean energy, so the Huang–Rhys factor is a lower bound. The hole is taken from its band's edge, though by this method it first traps itself in this crystal, by 0.56 eV, which would lower the zero-phonon line by as much. In our tests in GaN, this method's emission peaks were 0.15 to 0.9 eV too low.", "These numbers aren't settled, and are only for information. With the Fermi level at the valence-band top, the formation energy came out at 16.96 eV at a charge of −2 and 22.33 eV at −3. Counted from the valence-band top, the runs put the level (−1/−2) at 5.25 eV and the level (−2/−3) at 5.37 eV.", "No charge more positive than +3 was calculated, though it may reach one, so a level may be missing, and the formation energy too high. Each charge's spin was chosen in PBEsol, at a k-point that splits degenerate levels, so a higher one may be the true one. Only its likeliest places were calculated, so a lower one may have been missed. Only the nearest neighbours are listed, so longer bonds may be left out. HSE06 often makes so wide a gap too narrow, by a few tenths of an eV or, in the widest, by over 2 eV, so levels may lie further from one edge or both than is given, and one just inside the true gap may be missed. The edges' error also passes into the formation energies of charged states, and of those with a shallow or localised carrier.", "The remaining notes are on the crystal's structure and ground state.", "The crystal lies 20 meV per atom above another structure of this formula, a measured one (COD 1528988) in space group P2_1/c."]}, "run_times": {"this_property": ["Our DFT code, r²SCAN single point (12 atoms, 96 k-points): 13 s on 4 vCPUs (AMD EPYC).", "Our DFT code, HSE06 single point with band energies (12 atoms, 36 k-points, bands at 10 k-points): 60 s on 16 vCPUs (AMD EPYC).", "Our DFT code, r²SCAN single point with band energies (12 atoms, 128 k-points, bands at 4 k-points): 17 s on 4 vCPUs (AMD EPYC).", "Our DFT code, r²SCAN DFPT Γ-point phonons, permittivity and Born charges with their ground state (12 atoms, 96 k-points, further k-points of its own for the field's response): 32 s on 16 vCPUs (AMD EPYC).", "pydefect, finite-size charge corrections, 43 runs: 2 to 4 s each on 4 vCPUs (AMD EPYC), summing to 2.1 min.", "Its runs, timed or not, include those on the perfect crystal, and any on an element, but not those behind its hull of competing phases."]}}